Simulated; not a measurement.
{"material": "HfO2 with Sc on 12.5% of the cation sites and compensating vacancies on 3.12% of the O sites, stress-free", "series": ["Fluorite oxides with 4 Sc on cation sites and 2 anion vacancies, in a cell of 32 formula units, stress-free: the host changes", "HfO2 with 4 X on cation sites and 2 anion vacancies, in a cell of 32 formula units, stress-free: the element X changes", "HfO2 with 2n Sc on cation sites and n anion vacancies, in a cell of 32 formula units, stress-free: the number n changes"], "method": "Plane-wave PAW DFT in our DFT code, with static nuclei, in a neutral periodic cell of 32 formula units, Hf28Sc4O62. Structures were searched with the learned potential PET-MAD, which also proposed the steps, and relaxed on r²SCAN+rVV10's forces at the k-point (¼, ¼, ¼). Values in r²SCAN, PBEsol and LDA are each relaxed again in that functional, on its own lattice, and HSE06's are single points on the r²SCAN+rVV10 structures. Energies, gaps and charges are taken on four k-points that include Γ, after a search for lower electronic states, which also tries spin in the main method, and in the others if the gap is narrow. A gap is between the last filled and the first empty level there, a defect's included. The smooth cutoff is centred at 570 eV, or 510 eV in HSE06. The cell's edges are free and its angles held. The polar phase's long axis is a, its polar and spacer layers alternate along b, and its polar axis is c. Space groups are those of the pure oxides. The starting state was tested for a plateau by relaxing its atoms further, towards 0.001 eV/Å, and then its cell if they moved, and any fall of over 0.5 meV per formula unit was kept. The reversed states and any minimum on a route weren't tested so. The cations are in one fixed quasi-random arrangement. Coordinations are Hoppe's effective ones, with their weighted bond lengths. The dopants' and vacancies' sites aren't searched again in the reversed state, so it can differ in energy. Uniform reversal is a climbing elastic band on which the rows of anions along c are held in step, as is the ions' net shift along a and b. The atoms are otherwise free. A barrier is its top over the starting state. That top wasn't tested for a second unstable direction, so a lower way may lie beside it. The polarisation is half the charge that a reversal moves along c, by Berry phases. Those phases, and the images' and the reversed state's energies, are at (¼, ¼, ¼). The steepest slope is the field along c at which the band's own path would run downhill throughout. Nothing is relaxed in a field, so it only estimates the intrinsic coercive field. Real films switch by nuclei and moving walls, at lower fields. The free path holds no atoms, and its barrier depends on the cell's size. It was searched with PET-MAD, on which its way between the saddles rests. The other methods have only the saddle that is highest in the main one.", "known_errors": ["The checks against measurements give mean differences, for r²SCAN+rVV10 unless another method is named. Our marks were set beforehand. A value's is in brackets, and changes between compositions or stresses have to be within 50% of their size, with 80% going the right way.", "The polarisation by the tetragonal route, against spontaneous ones inferred from Y-doped HfO2 films: 12% off on 3 values (mark 20%). This met our marks.", "That polarisation, against √3 times the remanent one of (111) HfO2 films with Ce, Y or Zr: 2.1 times as large on 5 values (mark 20%); the changes are 46% off; 2 of 2 go the right way. This missed our marks. A remanent value counts only the part of a film that is polar and switches.", "The steepest slope of a uniform reversal's energy against its polarisation, on the route where it's least, against the coercive fields along c of (111) HfO2 films with Ce, Y or Zr: 7.7 times as large on 5 values (mark 50%). This missed our marks. Films switch by nuclei and moving walls.", "Barriers have no measured values. Other dopants weren't checked, nor the effects of vacancies or strain.", "VASP's r²SCAN+rVV10 differs by 4% on 22 barriers (of 74 meV per formula unit on average).", "In undoped crystals, on 24 barriers (of 106 meV per formula unit on average), the differences from the RPA are 5% for r²SCAN+rVV10, 7% for r²SCAN, 5% for PBEsol, 9% for LDA and 12% for HSE06.", "The free path is searched twice, the second time harder, and the lower sound one is kept. ", "Our DFT code warns that the Berry phases' mesh is coarse, but 2×2×4 k-points changed 15 polarisations by 0.3% at most.", "Another quasi-random arrangement of the dopants changed 48 uniform barriers by 11% on average, and 37 meV per formula unit at most."], "starting_state": {"r²SCAN+rVV10": {"a_b_c_A": [5.204, 5.03, 5.055], "volume_per_cation_site_A3": 33.08, "by_element": {"Sc": {"coordination": 6.1, "bond_A": 2.126, "bader_charge_e": 2.12}, "Hf": {"coordination": 6.6, "bond_A": 2.125, "bader_charge_e": 2.72}, "O": {"coordination": 3.4, "bond_A": 2.124, "bader_charge_e": -1.37}}, "mean_anion_shifts_from_fluorite_A": {"tetragonal_along_a": 0.304, "polar_along_c": 0.244, "antipolar_along_c": 0.245}}, "gap_eV": {"r²SCAN+rVV10": 4.3, "HSE06": 5.41}}, "uniform_reversal": {"by the tetragonal structure": {"motion": "The threefold oxygens go back through their fluorite sites, and the same layers end polar.", "barrier_meV_per_formula_unit": {"r²SCAN+rVV10": 58.2, "r²SCAN": 60.3, "PBEsol": 55.5, "LDA": 49.7, "HSE06": 56.9}, "polarisation_uC_per_cm2": {"r²SCAN+rVV10": 43.2, "r²SCAN": 42.2, "PBEsol": 43.9, "LDA": 45.6}, "steepest_slope_as_a_field_there_and_back_MV_per_cm": {"r²SCAN+rVV10": [13.9, 9.3], "r²SCAN": [13.5, 9.1], "PBEsol": [13.5, 8.6], "LDA": [12.5, 7.9]}, "reversed_state's_energy_meV_per_formula_unit": {"r²SCAN+rVV10": 23.6, "r²SCAN": 23.0, "PBEsol": 23.2, "LDA": 24.2}, "r²SCAN+rVV10": {"band": "It began as a straight one by the undistorted tetragonal structure, since a band by way of the relaxed tetragonal minimum was higher.", "anions'_mean_travel_against_the_cations_A": 0.471, "effective_charge_of_an_anion_over_that_travel_e": -1.95, "images": {"charge_switched_uC_per_cm2": [0.0, 5.4, 11.4, 18.2, 25.9, 34.6, 42.4, 49.6, 55.6, 66.8, 74.8, 81.1, 86.4], "energy_meV_per_formula_unit": [0.0, 6.9, 23.2, 40.3, 51.6, 55.5, 55.1, 57.0, 58.2, 52.6, 40.6, 28.8, 23.6], "largest_force_left_eV_per_A": 0.03}}, "top": {"r²SCAN+rVV10": {"a_b_c_A": [5.145, 5.054, 5.051], "volume_per_cation_site_A3": 32.84, "by_element": {"Sc": {"coordination": 6.4, "bond_A": 2.15, "bader_charge_e": 2.13}, "Hf": {"coordination": 6.5, "bond_A": 2.129, "bader_charge_e": 2.73}, "O": {"coordination": 3.4, "bond_A": 2.132, "bader_charge_e": -1.37}}, "mean_anion_shifts_from_fluorite_A": {"tetragonal_along_a": 0.232, "polar_along_c": -0.054, "antipolar_along_c": -0.048}}, "gap_eV": {"r²SCAN+rVV10": 4.46, "HSE06": 5.55}}}, "with the layers changing roles": {"motion": "The spacer layers turn polar as the polar ones turn into spacers. Halfway is the Pbcn structure, or the tetragonal one where the antipolar shift vanishes.", "barrier_meV_per_formula_unit": {"r²SCAN+rVV10": 61.8, "r²SCAN": 61.0, "PBEsol": 58.9, "LDA": 58.2, "HSE06": 58.6}, "polarisation_uC_per_cm2": {"r²SCAN+rVV10": 44.9, "r²SCAN": 43.6, "PBEsol": 45.4, "LDA": 47.4}, "steepest_slope_as_a_field_there_and_back_MV_per_cm": {"r²SCAN+rVV10": [11.8, 12.4], "r²SCAN": [11.3, 12.0], "PBEsol": [10.9, 12.0], "LDA": [11.3, 11.3]}, "reversed_state's_energy_meV_per_formula_unit": {"r²SCAN+rVV10": 27.6, "r²SCAN": 26.8, "PBEsol": 28.7, "LDA": 31.4}, "antipolar_shift_near_halfway_A": {"r²SCAN+rVV10": 0.05, "r²SCAN": 0.05, "PBEsol": 0.04, "LDA": 0.02}, "r²SCAN+rVV10": {"anions'_mean_travel_against_the_cations_A": 0.492, "effective_charge_of_an_anion_over_that_travel_e": -1.94, "images": {"charge_switched_uC_per_cm2": [0.0, 4.7, 9.7, 15.2, 21.4, 28.7, 36.9, 46.5, 56.8, 67.0, 70.7, 76.7, 81.0, 85.7, 89.7], "energy_meV_per_formula_unit": [0.0, 5.1, 16.5, 29.1, 38.7, 44.6, 49.2, 52.0, 58.1, 61.8, 61.0, 54.5, 44.3, 32.9, 27.6], "largest_force_left_eV_per_A": 0.08}}, "top": {"r²SCAN+rVV10": {"a_b_c_A": [5.175, 5.059, 5.054], "volume_per_cation_site_A3": 33.08, "by_element": {"Sc": {"coordination": 6.2, "bond_A": 2.136, "bader_charge_e": 2.13}, "Hf": {"coordination": 6.3, "bond_A": 2.121, "bader_charge_e": 2.73}, "O": {"coordination": 3.3, "bond_A": 2.125, "bader_charge_e": -1.37}}, "mean_anion_shifts_from_fluorite_A": {"tetragonal_along_a": 0.261, "polar_along_c": -0.113, "antipolar_along_c": 0.11}}, "gap_eV": {"r²SCAN+rVV10": 4.47, "HSE06": 5.58}}}, "across the cation planes": {"motion": "The threefold oxygens go on through a plane of cations, by the Pbcm structure. That moves charge the opposite way to the other two routes.", "barrier_meV_per_formula_unit": {"r²SCAN+rVV10": 163.7, "r²SCAN": 170.8, "PBEsol": 159.3, "LDA": 161.2, "HSE06": 185.7}, "polarisation_uC_per_cm2": {"r²SCAN+rVV10": 69.9, "r²SCAN": 70.4, "PBEsol": 69.4, "LDA": 69.7}, "steepest_slope_as_a_field_there_and_back_MV_per_cm": {"r²SCAN+rVV10": [16.6, 16.7], "r²SCAN": [17.5, 17.7], "PBEsol": [17.2, 17.6], "LDA": [18.2, 18.2]}, "reversed_state's_energy_meV_per_formula_unit": {"r²SCAN+rVV10": 7.0, "r²SCAN": 7.2, "PBEsol": 6.7, "LDA": 6.6}, "r²SCAN+rVV10": {"anions'_mean_travel_against_the_cations_A": 0.735, "effective_charge_of_an_anion_over_that_travel_e": -2.03, "images": {"charge_switched_uC_per_cm2": [0.0, 8.0, 18.4, 32.6, 50.7, 72.0, 91.1, 108.2, 122.0, 132.0, 139.7], "energy_meV_per_formula_unit": [0.0, 11.9, 44.2, 92.8, 142.6, 163.7, 144.3, 95.5, 49.0, 20.4, 7.0], "largest_force_left_eV_per_A": 0.05}}, "top": {"r²SCAN+rVV10": {"a_b_c_A": [5.243, 4.972, 5.009], "volume_per_cation_site_A3": 32.64, "by_element": {"Sc": {"coordination": 5.3, "bond_A": 2.095, "bader_charge_e": 2.1}, "Hf": {"coordination": 6.1, "bond_A": 2.109, "bader_charge_e": 2.71}, "O": {"coordination": 3.1, "bond_A": 2.097, "bader_charge_e": -1.36}}, "mean_anion_shifts_from_fluorite_A": {"tetragonal_along_a": 0.337, "polar_along_c": 0.618, "antipolar_along_c": 0.615}}, "gap_eV": {"r²SCAN+rVV10": 4.11, "HSE06": 5.2}}}}, "easiest_uniform_route": {"r²SCAN+rVV10": "by the tetragonal structure", "r²SCAN": "by the tetragonal structure or with the layers changing roles (within 2 meV)", "PBEsol": "by the tetragonal structure", "LDA": "by the tetragonal structure", "HSE06": "by the tetragonal structure or with the layers changing roles (within 2 meV)"}, "lowest_free_path_found": {"search": "PET-MAD relaxed 14 paths, towards 3 reversed states. The one that was kept, by its r²SCAN+rVV10 top, began as the route by the tetragonal structure, taken as a moving front. It has 3 high summits in PET-MAD, of which r²SCAN+rVV10 refined 1.", "barrier_meV_per_formula_unit": {"r²SCAN+rVV10": 36.5, "PBEsol": 34.0, "LDA": 24.9, "HSE06": 36.2}, "r²SCAN+rVV10": {"barrier_eV_per_cell": 1.17, "barrier_over_the_lowest_uniform_one": 0.63, "rows_of_oxygen_at_the_top": {"under a fifth of the way": 1, "on their way": 6, "over four fifths of the way": 1}}, "top": {"r²SCAN+rVV10": {"a_b_c_A": [5.13, 5.06, 5.046], "volume_per_cation_site_A3": 32.75, "by_element": {"Sc": {"coordination": 6.3, "bond_A": 2.143, "bader_charge_e": 2.13}, "Hf": {"coordination": 6.6, "bond_A": 2.134, "bader_charge_e": 2.73}, "O": {"coordination": 3.4, "bond_A": 2.136, "bader_charge_e": -1.37}}, "mean_anion_shifts_from_fluorite_A": {"tetragonal_along_a": 0.217, "polar_along_c": 0.019, "antipolar_along_c": 0.033}}, "gap_eV": {"r²SCAN+rVV10": 4.79, "HSE06": 5.92}}}, "changes": {"from": "HfO2, stress-free", "the barrier to uniform reversal by the tetragonal structure, in meV per formula unit": {"r²SCAN+rVV10": -27.4, "r²SCAN": -24.3, "PBEsol": -24.3, "LDA": -29.2, "HSE06": -23.3, "methods_agree_on_the_sign": "yes"}, "the barrier to uniform reversal with the layers changing roles, in meV per formula unit": "Not compared, as the two cases' bands pass by different structures halfway.", "the barrier to uniform reversal across the cation planes, in meV per formula unit": {"r²SCAN+rVV10": -4.0, "r²SCAN": -11.2, "PBEsol": -11.2, "LDA": -5.0, "HSE06": -14.4, "methods_agree_on_the_sign": "yes"}, "the barrier on the lowest free path found, in meV per formula unit": {"methods_agree_on_the_sign": "yes among these, but there is no value in r²SCAN", "note": "The two paths lead to different reversed states, by different routes, which the methods can rank differently."}, "the polarisation that reverses by the tetragonal structure, in μC/cm²": {"r²SCAN+rVV10": -10.7, "r²SCAN": -10.0, "PBEsol": -10.5, "LDA": -11.3, "methods_agree_on_the_sign": "yes"}, "the polarisation that reverses across the cation planes, in μC/cm²": {"r²SCAN+rVV10": 1.7, "r²SCAN": 1.1, "PBEsol": 1.7, "LDA": 2.3, "methods_agree_on_the_sign": "yes"}}, "r²SCAN+rVV10_structure_at_the_top_by_the_tetragonal_structure": {"cell_A": [[10.291, 0.0, 0.0], [0.0, 10.109, 0.0], [0.0, 0.0, 10.101]], "fractional_positions": {"Sc": "0.9916 0.0089 0.0308; 0.2553 0.5006 0.2675; 0.4912 0.5002 0.5220; 0.5060 0.7375 0.7736", "Hf": "0.9973 0.0106 0.5111; 0.9993 0.2573 0.2615; 0.0082 0.2466 0.7722; 0.9999 0.5089 0.0175; 0.9899 0.4984 0.5162; 0.9973 0.7535 0.2601; 0.9927 0.7481 0.7614; 0.2523 0.0030 0.2692; 0.2544 0.0183 0.7695; 0.2490 0.2500 0.0241; 0.2382 0.2635 0.5044; 0.2588 0.5026 0.7661; 0.2571 0.7354 0.0298; 0.2340 0.7316 0.5135; 0.4976 0.9986 0.0189; 0.5127 0.0013 0.5086; 0.4950 0.2549 0.2722; 0.5069 0.2429 0.7678; 0.4974 0.4984 0.0180; 0.5011 0.7444 0.2782; 0.7554 0.0004 0.2705; 0.7641 0.0045 0.7759; 0.7421 0.2440 0.0253; 0.7432 0.2540 0.5185; 0.7493 0.4992 0.2718; 0.7546 0.5024 0.7745; 0.7400 0.7453 0.0245; 0.7358 0.7401 0.5267", "O": "0.1450 0.1267 0.1483; 0.0997 0.1365 0.3908; 0.1508 0.1245 0.6353; 0.1138 0.1075 0.8913; 0.0953 0.3677 0.1261; 0.1363 0.3869 0.3843; 0.0894 0.3633 0.6290; 0.1585 0.3719 0.8834; 0.1428 0.6178 0.1422; 0.0951 0.6404 0.3971; 0.1316 0.6089 0.6389; 0.1102 0.6521 0.8951; 0.1048 0.8699 0.1344; 0.1527 0.8909 0.4120; 0.1410 0.8653 0.6794; 0.3958 0.1288 0.1428; 0.3527 0.1286 0.3941; 0.4017 0.0907 0.6512; 0.3606 0.1351 0.8960; 0.3510 0.3822 0.1319; 0.3886 0.3764 0.3874; 0.3426 0.3733 0.6378; 0.4116 0.3812 0.8774; 0.3957 0.6343 0.1427; 0.3502 0.6303 0.3910; 0.3774 0.6449 0.6454; 0.3574 0.6164 0.9023; 0.3463 0.8893 0.1230; 0.3986 0.8802 0.3889; 0.3707 0.8748 0.8616; 0.6419 0.1093 0.1397; 0.6063 0.1272 0.3893; 0.6547 0.1109 0.6408; 0.6079 0.1180 0.8932; 0.5974 0.3611 0.1316; 0.6438 0.3702 0.3806; 0.5902 0.3536 0.6257; 0.6585 0.3618 0.8802; 0.6424 0.6153 0.1442; 0.6019 0.6232 0.3952; 0.6386 0.6103 0.6448; 0.6105 0.6164 0.8968; 0.5924 0.8613 0.1366; 0.6523 0.8737 0.3895; 0.5803 0.8570 0.6294; 0.6543 0.8721 0.8890; 0.8871 0.1343 0.1465; 0.8539 0.1218 0.3987; 0.9019 0.1303 0.6445; 0.8581 0.1404 0.8914; 0.8477 0.3861 0.1295; 0.8902 0.3747 0.3843; 0.8410 0.3860 0.6309; 0.9141 0.3948 0.8744; 0.8930 0.6300 0.1432; 0.8474 0.6258 0.3951; 0.8862 0.6291 0.6423; 0.8566 0.6372 0.8934; 0.8470 0.8789 0.1357; 0.9061 0.8829 0.3813; 0.8535 0.8774 0.6353; 0.9246 0.8923 0.8800"}}, "notes_on_the_results": {"doubts": ["In r²SCAN no saddle was found near the free path's top, so it has no value there."]}, "run_times": ["tighter r²SCAN+rVV10 relaxations of the phases in our DFT code, 15 runs (94 atoms): 52 to 302 s each on 8 vCPUs (AMD EPYC, Intel Xeon).", "one route's r²SCAN+rVV10 relaxations and elastic bands in our DFT code, with starts and steps from PET-MAD, 4 runs (94 atoms): 821 to 2,729 s each on 4 vCPUs (AMD EPYC).", "a search for paths with PET-MAD, and its r²SCAN+rVV10 saddles in our DFT code (94 atoms): 1,252 s on 8 vCPUs (AMD EPYC).", "a search for paths with PET-MAD, and its r²SCAN+rVV10 saddles in our DFT code (94 atoms): 1,797 s on 16 vCPUs (Intel Xeon).", "r²SCAN+rVV10 single points in our DFT code, with a search for lower electronic states and Bader charges (94 atoms): 854 s on 16 vCPUs (AMD EPYC).", "the phases, bands and saddle relaxed again in r²SCAN, in our DFT code, with steps from PET-MAD (94 atoms): 2,252 s on 8 vCPUs (AMD EPYC).", "tighter r²SCAN relaxations of the phases in our DFT code (94 atoms): 355 s on 8 vCPUs (AMD EPYC).", "r²SCAN single points in our DFT code, with a search for lower electronic states (94 atoms): 413 s on 16 vCPUs (AMD EPYC).", "the phases, bands and saddle relaxed again in PBEsol, in our DFT code, with steps from PET-MAD (94 atoms): 1,672 s on 8 vCPUs (AMD EPYC).", "tighter PBEsol relaxations of the phases in our DFT code (94 atoms): 443 s on 8 vCPUs (Intel Xeon).", "PBEsol single points in our DFT code, with a search for lower electronic states (94 atoms): 147 s on 16 vCPUs (AMD EPYC).", "the phases, bands and saddle relaxed again in LDA, in our DFT code, with steps from PET-MAD (94 atoms): 2,222 s on 8 vCPUs (AMD EPYC).", "tighter LDA relaxations of the phases in our DFT code (94 atoms): 184 s on 8 vCPUs (Intel Xeon).", "LDA single points in our DFT code, with a search for lower electronic states (94 atoms): 96 s on 16 vCPUs (AMD EPYC).", "HSE06 single points in our DFT code, with a search for lower electronic states (94 atoms): 77 s on one H200.", "r²SCAN+rVV10 single points in our DFT code, with a search for lower electronic states and Berry phases (94 atoms): 2,125 s on 8 vCPUs (AMD EPYC).", "r²SCAN single points in our DFT code, with a search for lower electronic states and Berry phases (94 atoms): 1,119 s on 16 vCPUs (AMD EPYC).", "PBEsol single points in our DFT code, with a search for lower electronic states and Berry phases (94 atoms): 409 s on 16 vCPUs (Intel Xeon).", "LDA single points in our DFT code, with a search for lower electronic states and Berry phases (94 atoms): 388 s on 16 vCPUs (AMD EPYC).", "r²SCAN+rVV10 single points in our DFT code, with a search for lower electronic states, 2 runs (94 atoms): 215 to 272 s each on 8 vCPUs (AMD EPYC)."]}